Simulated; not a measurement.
{"formula": "LiGaW2O8", "space_group": "P2/c", "property": "point defect", "of": {"defect": "Si on Ga's site"}, "method": {"name": "HSE06 supercell at one k-point, with the atoms held where r²SCAN left them after a search in PBEsol, and corrected for its size", "program": "VASP 6.6.1, with our DFT code for the band gap and the permittivities, and pydefect 0.10.1 for the correction"}, "notes": ["Charges from +1 to −1 were calculated, in a supercell of 96 atoms whose images lie 10.9 Å apart. There, at one mean-value k-point, away from Γ, VASP relaxed ten defect structures with PBEsol, and then, with r²SCAN, the best at each charge that the defect held. A relaxation stops, often at its first step in the second functional, once it is predicted to gain under 4 meV more in the first or 8 meV in the second, and that gain is counted. One that runs out of steps may have up to 50 meV left. The size correction (after Kumagai and Oba) uses a static permittivity of 13 to 21 by axis.", "Only the nearest neighbours are listed, so longer bonds may be left out.", "In such a compound of W, HSE06's gap may be too wide as well as too narrow, and the levels' depths err with it.", "The remaining notes are on the crystal's structure and ground state.", "A real form can lie above another if it is made at high pressure or temperature. DFT can also misrank two forms, as r²SCAN puts rutile above anatase, and hcp Co above bcc.", "In a wide-gap oxide of Ti, V, Nb, Ta, Mo or W, the gap in r²SCAN is typically 0 to 15% below the measured edge of absorption, by our tests."], "caution": "Some of these results are doubtful; see the notes after them.", "values": {"host_band_gap_eV": 4.68, "stable_charges": [1, 0], "further_charges_may_be_stable": true, "transition_levels": [{"charges": "+1/0", "above_valence_band_eV": 3.91, "below_conduction_band_eV": 0.78}]}, "structure": {"cell": {"a": 9.3, "b": 5.665, "c": 4.884, "beta": 90.41}, "sites": [["Li", "2e", 0, 0.16, 0.25], ["Ga", "2f", 0.5, 0.1681, 0.25], ["W", "4g", 0.2498, 0.316, 0.7429], ["O", "4g", 0.1278, 0.1203, 0.6007], ["O", "4g", 0.1524, 0.4005, 0.0589], ["O", "4g", 0.3698, 0.3799, 0.426], ["O", "4g", 0.3861, 0.1186, 0.9105]], "relaxed_in": "r²SCAN", "starting_structure": "a calculated one from the Materials Project"}, "ground_state": {"method": "r²SCAN", "program": "our DFT code", "energy_above_hull_meV_per_atom": 7, "magnetic_order": "none"}, "notes_on_the_results": {"notes": ["VASP then ran HSE06 on two of the defect's structures and on the perfect cell, with the atoms held. Those are the states that were stable in r²SCAN or might become so, and the hybrid hasn't tested any other charge. The valence-band top is the perfect cell's highest level, moved by r²SCAN's step from its k-point to the true top, and the gap of 4.7 eV is HSE06's by our DFT code. These values leave out spin–orbit coupling, which narrows the ground state's gap by 0.02 eV.", "As the Fermi level rises through the gap, the defect's charge goes from +1 to 0. (+1/0) lies 3.91 eV above the valence-band top and 0.78 eV below the conduction-band bottom. No negative state was found to be stable in the gap (but no starting structure put a second electron into the first one's distortion).", "Counting from the valence-band top, the study from r²SCAN's energies, in the same gap, has (+1/0) at 3.76 eV. That study's energy at a charge of 0 isn't plain r²SCAN's, whose self-interaction tends to spread a carrier. The trapped electron's energy is taken from its orbital, as calculated in the same structure without that carrier.", "At a charge of +1, it has 6 O at 1.75 to 1.94 Å, where Ga had 6 O at 1.91 to 2.09 Å. At a charge of 0, with one unpaired electron and 79% of the atoms' spin on one W, it has 6 O at 1.76 to 1.96 Å, where Ga had 6 O at 1.91 to 2.09 Å.", "With self-interaction taken out, the study in r²SCAN traps an electron 0.92 eV from the conduction-band bottom, at a charge of 0. Methods can differ by half an eV or more on such a carrier, even on one structure.", "At a charge of −1 the extra electrons spread widely from each of the search's usual starting structures that settled in PBEsol, whose conduction band lies too low. A DX centre isn't ruled out.", "The remaining notes are on the crystal's structure and ground state.", "The crystal lies 7 meV per atom above another structure of this formula, one built by analogy with a form of LiInW₂O₈, in space group C2/c."], "on_the_method": {"known_error": "Twenty donors' levels were 0.13 eV from measured ones on average, but the eight deeper than 0.1 eV were 0.3 off and the worst 1.2."}}, "run_times": {"this_property": ["Our DFT code, r²SCAN single point (24 atoms, 36 k-points): 10 s on 4 vCPUs (AMD EPYC).", "Our DFT code, HSE06 single point with band energies (24 atoms, 24 k-points, bands at 5 k-points): 92 s on 16 vCPUs (AMD EPYC).", "Our DFT code, r²SCAN single point with band energies (24 atoms, 72 k-points, bands at 4 k-points): 18 s on 4 vCPUs (AMD EPYC).", "Our DFT code, r²SCAN DFPT Γ-point phonons, permittivity and Born charges with their ground state (24 atoms, 36 k-points, further k-points of its own for the field's response): 53 s on 16 vCPUs (AMD EPYC).", "pydefect, finite-size charge corrections, 18 runs: 2 to 4 s each on 4 vCPUs, summing to 40 s.", "Its runs, timed or not, include those on the perfect crystal, and the semilocal search for the defect's structures."]}}